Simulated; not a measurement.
{"formula": "LiAgNpO5", "space_group": "C2/c", "property": "effective masses", "method": {"name": "r²SCAN without spin–orbit coupling or phonons, as the bare bands' conductivity masses, averaged over each edge's carriers at 300 K", "program": "The DFT code and BoltzTraP2 26.3.1", "known_error": "We have no test on magnets or on bands as narrow as its electrons', whose masses depend strongly on the functional, and whose real carriers often hop as small polarons."}, "notes": ["A carrier's mass is the harmonic mean over directions.", "The distance to the next band is the least at one k-point, among the states within 0.1 eV of the edge.", "The moments are held in their order, which a real crystal may have lost at 300 K. Another order, even of nearly the same energy, can halve or double a heavy mass.", "In reality an actinide's 5f bands are much changed by spin–orbit coupling and by correlation, which are left out, so the figures for any edge that is made of them are only a rough guide.", "The remaining notes are on the crystal's structure and ground state.", "r²SCAN can choose the wrong magnetic order, or give one to a crystal that really has none."], "caution": "Some of these results are doubtful; see the notes after them.", "values": {"electron_mass_mₑ": 3.7, "electron_masses_by_direction_mₑ": {"at 5° from c": 1.6, "at 5° from the normal to the bc plane": 6.5, "along b": 29}, "electron_density_of_states_mass_mₑ": 4.6, "effective_density_of_conduction_states_at_300_K_per_cm3": 2.5e+20, "distance_to_the_next_conduction_band_of_its_spin_eV": 0.08, "hole_mass_mₑ": 2.0, "hole_masses_by_direction_mₑ": {"along [10−1]": 0.84, "along b": 4.7, "at 13° from [101]": 8.0}, "hole_density_of_states_mass_mₑ": 2.7, "effective_density_of_valence_states_at_300_K_per_cm3": 1.1e+20, "distance_to_the_next_valence_band_of_its_spin_eV": 0.16}, "structure": {"cell": {"a": 6.416, "b": 9.473, "c": 7.834, "beta": 111.92}, "sites": [["Li", "4e", 0, 0.0504, 0.25], ["Ag", "4e", 0, 0.4279, 0.25], ["Np", "4c", 0.25, 0.25, 0], ["O", "4e", 0, 0.6524, 0.25], ["O", "8f", 0.0195, 0.1804, 0.0639], ["O", "8f", 0.2496, 0.4247, 0.1432]], "relaxed_in": "r²SCAN", "starting_structure": "a calculated one from the Alexandria database"}, "ground_state": {"method": "r²SCAN", "program": "dft", "energy_above_hull_meV_per_atom": 88, "magnetic_order": "antiferromagnetic"}, "notes_on_the_results": {"notes": ["The gap of these bands, 0.28 eV, is well under HSE06's, 1.46, so their edges may be other states than the real ones, or have other shapes.", "The magnetic cell is twice as large as the crystal's primitive cell. That folds the bands, so the next band can be the same one, brought from another wavevector.", "The remaining notes are on the crystal's structure and ground state.", "The ground state's band edges weren't searched for again with spin–orbit coupling, so its gap with that may be too wide.", "Without a U, the gap in r²SCAN of a compound with moments on an open d shell can be several times too narrow."]}, "run_times": {"this_property": ["r²SCAN single point with band energies, 7 runs (32 atoms, 90 k-points, spin-polarised): from 44 s (bands at 42 k-points) to 4.1 min (bands at 160 k-points) on 16 vCPUs, summing to 21 min.", "BoltzTraP2, band interpolation and Boltzmann transport (32 atoms, 16 bands, 541 irreducible k-points): 10 s on 4 vCPUs (Intel Xeon).", "Together these used 5.6 vCPU-hours."]}}